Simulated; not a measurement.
{"material": "amorphous SiO₂/largely crystalline HfO₂ with an oxide layer of 75% Ta and 25% V", "family": "dipole layers between amorphous silica and largely crystalline hafnia", "design": {"dopant": "Ta", "codopant": "V", "share": 25}, "added_cations_1e14_per_cm2": {"Ta": 5.44, "V": 1.81}, "method": "Learned potentials made this structure. NEP89 quenched the two films, and PET-MAD relaxed them, and then, with every mass set to 25 u, melted the middle of the stack at 5000 K, held it at 3200 K for 4.5 ps, cooled it to 1400 K in 9 ps and then to 100 K, and relaxed it. r²SCAN at 500 eV (PAW, Γ point, dipole correction) then relaxed it for up to 12 steps, towards 0.12 eV/Å. Atoms tagged 0 stayed where the potentials put them, and those tagged 2 moved as one body. The undoped stacks' and crystalline oxides' values were calculated beforehand in the DFT code, with the same PAW files. A threshold shift is the vacuum step of a blank, which is the same stack with a layer of HfO₂, less this stack's.", "check_against_measurements": "This method missed its check: for six elements, differences between mean shifts were 0.32 V off, where 0.25 was allowed and predicting no change gives 0.44. That supports a large change's direction, and not its size. The other quantities are unchecked. No measured shift was compared for V.", "limits": "There is no silicon channel, gate metal or fixed charge, and the layer was put at the interface by hand. The potentials have no explicit long-range electrostatics. PET-MAD's energies favour large dipoles more than r²SCAN's do, so it probably exaggerates differences between layers. The slab's free faces can set its gap. The melt's height is fixed by an assumed volume for each oxide, which the added thickness mostly repeats.", "note": "This is one small glass. Its step scatters from glass to glass by 0.6 to 1.2 V, depending on the layer, so only the mean of many is a prediction. A state's shares are as the DFT code divides it among the atoms, and another division would give other shares.", "zero_of_the_shifts": "The blank only adds HfO₂ to HfO₂, which should shift nothing, yet its vacuum step lies 0.26 ± 0.05 V from that of the stack with no layer, for an unknown cause. So the zero of these shifts is unsure by about that much, and those from the blank were mostly more negative than the measured ones. This layer's mean shift is negative from the blank and positive from the stack with no layer, so the calculation doesn't show which way it moves a threshold.", "threshold_shift_of_all_cells_V": {"mean": -0.199, "standard_error": 0.051, "cells": 126, "mean_from_the_stack_with_no_layer": 0.058}, "r2SCAN": {"vacuum_step_hafnia_less_silica_eV": -1.192, "slab_gap_eV": 2.876, "highest_filled_state_shares": {"Si": 0.0, "O": 0.95, "Hf": 0.05, "Ta": 0.0, "V": 0.0}, "lowest_empty_state_shares": {"Si": 0.01, "O": 0.28, "Hf": 0.01, "Ta": 0.05, "V": 0.66}, "threshold_shift_V": -0.316, "largest_force_left_eV_per_angstrom": 0.059, "dopants": {"Ta": {"effective_coordination_number": 5.1, "oxygen_bond_angstrom": 1.943, "share_of_its_oxygens_on_Si": 0.2, "share_of_its_oxygens_on_Hf": 0.48}, "V": {"effective_coordination_number": 3.93, "oxygen_bond_angstrom": 1.709, "share_of_its_oxygens_on_Si": 0.12, "share_of_its_oxygens_on_Hf": 0.5}}, "Si_O_Si_bridges": 43, "oxygens_on_one_Si": 10, "O_O_bonds": 0}, "structure_from_the_learned_potentials": {"cell_angstrom": [10.5, 10.5, 30.0], "elements": "Si O O O O O O Si O Si O O Si O Si Si O O O O O O O Si O Si Si Si O Si O O Si O Si O O O Si Si O O O O O O Si Si O O O O O O Si Si O O O O O Si Si O O O O Si O Si O Si O Hf Hf O Hf Hf Hf O O Hf Hf O O Hf Hf O Hf O O O O O O O Hf O Hf Hf O O O Hf O O O O O O Hf O O Hf O O O Hf O O O Hf O O O Hf O Hf O O O O O O O Hf Hf O Hf Hf O O O O O O O O Ta O O Ta O O Ta O Ta O O Ta O O V O O O O Ta O V O O", "tags": "0001010101010001011001101010100111000001011010011110001100101100101111101222212122212212112121222111122122112211111112222221122111212121122121111111111111111111111111111111", "positions_angstrom": [[4.192, 7.309, 6.377], [10.113, 2.678, 7.053], [5.676, 0.878, 5.255], [3.8, 4.78, 12.336], [7.445, 2.252, 6.761], [2.08, 8.49, 10.542], [2.158, 2.069, 6.532], [2.725, 8.732, 12.05], [2.629, 6.923, 6.15], [0.822, 8.296, 20.16], [1.363, 6.406, 8.478], [3.652, 7.404, 12.282], [7.486, 5.762, 8.712], [6.693, 7.176, 8.598], [5.198, 10.013, 6.074], [8.274, 0.318, 9.877], [8.448, 8.192, 6.511], [7.818, 5.098, 10.165], [2.01, 5.949, 10.851], [10.499, 6.681, 6.11], [5.989, 3.708, 5.387], [1.424, 3.4, 12.705], [10.257, 7.506, 10.204], [3.377, 1.341, 7.327], [9.868, 8.778, 12.562], [1.363, 6.176, 6.85], [9.578, 10.395, 12.561], [5.959, 2.256, 6.137], [3.676, 10.037, 12.315], [1.162, 3.162, 7.213], [6.44, 9.789, 7.095], [7.339, 4.738, 12.701], [1.305, 7.118, 9.954], [9.36, 6.144, 12.103], [8.837, 1.728, 7.358], [5.156, 6.067, 6.018], [8.263, 9.516, 8.914], [6.666, 4.734, 7.757], [5.213, 7.354, 9.215], [0.267, 2.489, 12.009], [4.788, 8.552, 5.471], [3.256, 2.629, 11.033], [4.603, 6.133, 10.124], [4.737, 2.256, 7.237], [6.891, 0.116, 10.732], [1.644, 3.34, 8.769], [6.424, 5.077, 6.163], [6.535, 9.084, 11.216], [6.074, 8.976, 12.775], [2.51, 4.163, 19.075], [0.852, 1.852, 10.636], [8.926, 6.031, 8.028], [8.643, 1.626, 8.965], [3.774, 10.405, 6.743], [3.042, 3.359, 12.513], [8.55, 4.826, 11.601], [4.245, 7.67, 7.975], [7.83, 5.786, 5.663], [5.347, 8.605, 10.231], [1.404, 4.589, 6.527], [8.321, 0.057, 13.516], [9.322, 7.664, 11.522], [8.938, 6.659, 6.518], [8.978, 0.225, 6.746], [5.938, 7.632, 19.286], [2.813, 1.052, 8.825], [9.479, 3.478, 11.697], [2.199, 2.209, 9.831], [0.03, 1.179, 12.971], [3.55, 6.057, 11.393], [5.892, 4.548, 15.083], [8.029, 9.513, 7.303], [7.849, 9.567, 20.958], [9.532, 1.493, 24.318], [4.285, 9.327, 23.217], [0.786, 7.888, 24.742], [6.033, 1.492, 24.319], [7.429, 1.151, 14.865], [9.532, 6.743, 24.317], [2.5, 1.689, 19.173], [2.534, 8.21, 22.925], [7.782, 9.33, 23.22], [2.534, 6.74, 24.314], [4.356, 1.559, 20.808], [0.78, 5.447, 24.684], [0.784, 4.076, 23.216], [0.857, 2.934, 19.393], [7.778, 5.449, 24.691], [2.634, 0.327, 20.61], [1.007, 6.931, 21.06], [7.784, 2.642, 24.744], [8.115, 4.015, 17.551], [6.034, 2.962, 22.929], [2.188, 8.995, 19.57], [7.785, 7.891, 24.745], [4.283, 7.888, 24.743], [7.782, 4.079, 23.218], [0.514, 10.263, 15.837], [9.638, 5.897, 20.67], [6.027, 0.329, 20.513], [7.833, 6.843, 20.605], [2.534, 2.96, 22.924], [4.281, 2.639, 24.743], [5.982, 5.882, 20.588], [7.779, 0.2, 24.693], [9.522, 0.24, 22.733], [3.439, 4.816, 16.297], [4.186, 4.286, 21.088], [0.786, 2.638, 24.742], [2.529, 0.236, 22.732], [4.173, 2.975, 19.35], [7.849, 4.398, 20.978], [4.357, 9.546, 21.042], [5.466, 0.53, 17.304], [9.925, 7.802, 19.513], [0.763, 4.325, 21.073], [2.575, 7.173, 15.039], [0.784, 9.326, 23.216], [9.532, 8.214, 22.929], [6.029, 0.239, 22.733], [0.78, 0.197, 24.686], [4.283, 4.077, 23.216], [2.53, 5.485, 22.731], [7.561, 1.614, 20.852], [5.996, 2.154, 15.981], [6.034, 6.74, 24.318], [6.028, 5.488, 22.731], [7.546, 3.19, 19.362], [2.428, 6.676, 18.822], [4.208, 9.956, 18.408], [4.284, 0.197, 24.688], [0.79, 1.521, 20.88], [6.034, 8.213, 22.929], [5.965, 1.864, 18.866], [9.521, 5.489, 22.732], [7.868, 8.378, 19.173], [9.422, 0.676, 20.639], [9.533, 2.964, 22.929], [2.534, 1.49, 24.316], [2.539, 5.529, 20.58], [4.283, 5.446, 24.687], [4.131, 6.83, 20.645], [6.81, 10.052, 18.596], [0.529, 9.57, 21.14], [1.694, 8.904, 13.31], [9.409, 0.186, 10.98], [3.62, 2.837, 13.986], [8.339, 7.02, 17.662], [1.93, 9.0, 15.23], [0.602, 5.632, 16.668], [8.188, 3.009, 14.515], [2.357, 6.441, 16.796], [3.986, 2.318, 17.215], [1.541, 8.242, 16.944], [4.974, 10.145, 13.765], [8.552, 5.545, 15.265], [4.422, 3.357, 15.664], [4.148, 7.405, 17.288], [9.396, 2.384, 19.458], [4.002, 8.075, 18.989], [0.448, 2.021, 17.44], [10.021, 4.99, 18.949], [7.48, 4.515, 14.432], [5.777, 1.213, 13.462], [5.829, 4.457, 19.187], [9.765, 10.305, 18.699], [8.596, 0.914, 16.5], [9.222, 5.482, 17.183], [7.8, 8.06, 11.125], [10.146, 0.588, 17.142], [6.084, 10.122, 15.525], [3.514, 10.001, 15.168]]}, "structure_after_r2SCAN": {"cell_angstrom": [10.5, 10.5, 30.0], "elements": "Si O O O O O O Si O Si O O Si O Si Si O O O O O O O Si O Si Si Si O Si O O Si O Si O O O Si Si O O O O O O Si Si O O O O O O Si Si O O O O O Si Si O O O O Si O Si O Si O Hf Hf O Hf Hf Hf O O Hf Hf O O Hf Hf O Hf O O O O O O O Hf O Hf Hf O O O Hf O O O O O O Hf O O Hf O O O Hf O O O Hf O O O Hf O Hf O O O O O O O Hf Hf O Hf Hf O O O O O O O O Ta O O Ta O O Ta O Ta O O Ta O O V O O O O Ta O V O O", "tags": "0001010101010001011001101010100111000001011010011110001100101100101111101222212122212212112121222111122122112211111112222221122111212121122121111111111111111111111111111111", "positions_angstrom": [[4.192, 7.309, 6.377], [10.113, 2.678, 7.053], [5.676, 0.878, 5.255], [3.735, 4.809, 12.335], [7.445, 2.252, 6.761], [2.089, 8.496, 10.372], [2.158, 2.069, 6.532], [2.689, 8.778, 11.877], [2.629, 6.923, 6.15], [0.526, 8.115, 19.883], [1.363, 6.406, 8.478], [3.619, 7.469, 12.211], [7.486, 5.762, 8.712], [6.693, 7.176, 8.598], [5.198, 10.013, 6.074], [8.299, 0.311, 9.872], [8.448, 8.192, 6.511], [7.812, 5.07, 10.129], [1.979, 5.973, 10.854], [10.499, 6.681, 6.11], [5.989, 3.708, 5.387], [1.35, 3.438, 12.621], [10.241, 7.502, 10.257], [3.377, 1.341, 7.327], [9.748, 8.739, 12.636], [1.363, 6.176, 6.85], [9.544, 10.373, 12.535], [5.959, 2.256, 6.137], [3.614, 10.096, 12.102], [1.162, 3.162, 7.213], [6.44, 9.789, 7.095], [7.204, 4.675, 12.566], [1.272, 7.117, 9.932], [9.285, 6.099, 12.111], [8.837, 1.728, 7.358], [5.156, 6.067, 6.018], [8.263, 9.516, 8.914], [6.666, 4.734, 7.757], [5.213, 7.354, 9.215], [0.216, 2.473, 11.967], [4.788, 8.552, 5.471], [3.232, 2.658, 10.985], [4.598, 6.142, 10.13], [4.737, 2.256, 7.237], [6.921, 0.125, 10.732], [1.644, 3.34, 8.769], [6.424, 5.077, 6.163], [6.53, 9.092, 11.177], [6.0, 8.97, 12.71], [2.218, 3.986, 18.817], [0.836, 1.822, 10.613], [8.926, 6.031, 8.028], [8.643, 1.626, 8.965], [3.774, 10.405, 6.743], [2.964, 3.387, 12.435], [8.5, 4.786, 11.568], [4.245, 7.67, 7.975], [7.83, 5.786, 5.663], [5.344, 8.64, 10.178], [1.404, 4.589, 6.527], [8.214, 0.107, 13.363], [9.27, 7.63, 11.555], [8.938, 6.659, 6.518], [8.978, 0.225, 6.746], [5.652, 7.447, 19.034], [2.813, 1.052, 8.825], [9.411, 3.432, 11.651], [2.179, 2.2, 9.813], [-0.02, 1.175, 12.941], [3.521, 6.085, 11.378], [5.706, 4.484, 14.948], [8.029, 9.513, 7.303], [7.565, 9.39, 20.677], [9.236, 1.299, 24.034], [3.988, 9.132, 22.934], [0.489, 7.693, 24.458], [5.737, 1.297, 24.035], [7.255, 1.125, 14.707], [9.236, 6.548, 24.033], [2.211, 1.508, 18.915], [2.238, 8.016, 22.641], [7.486, 9.135, 22.937], [2.238, 6.545, 24.03], [4.059, 1.366, 20.561], [0.484, 5.252, 24.4], [0.487, 3.882, 22.932], [0.57, 2.758, 19.147], [7.482, 5.255, 24.407], [2.35, 0.143, 20.337], [0.716, 6.755, 20.788], [7.488, 2.447, 24.461], [7.871, 3.877, 17.278], [5.737, 2.768, 22.645], [1.91, 8.805, 19.333], [7.488, 7.696, 24.461], [3.986, 7.693, 24.459], [7.486, 3.885, 22.935], [0.246, 10.122, 15.539], [9.345, 5.721, 20.41], [5.735, 0.143, 20.243], [7.541, 6.664, 20.349], [2.237, 2.765, 22.64], [3.985, 2.444, 24.459], [5.698, 5.686, 20.311], [7.482, 0.006, 24.409], [9.225, 0.046, 22.45], [3.222, 4.737, 16.109], [3.903, 4.107, 20.806], [0.49, 2.444, 24.458], [2.233, 0.041, 22.448], [3.878, 2.792, 19.112], [7.556, 4.215, 20.677], [4.077, 9.34, 20.773], [5.173, 0.37, 17.061], [9.629, 7.624, 19.241], [0.469, 4.143, 20.803], [2.248, 7.094, 14.759], [0.488, 9.132, 22.933], [9.236, 8.02, 22.646], [5.732, 0.045, 22.449], [0.484, 0.003, 24.402], [3.987, 3.883, 22.932], [2.234, 5.291, 22.448], [7.276, 1.435, 20.572], [5.806, 2.07, 15.861], [5.737, 6.545, 24.034], [5.731, 5.294, 22.447], [7.262, 2.998, 19.075], [2.149, 6.513, 18.548], [3.944, 9.812, 18.224], [3.988, 0.002, 24.405], [0.503, 1.341, 20.624], [5.738, 8.018, 22.646], [5.671, 1.676, 18.629], [9.225, 5.295, 22.448], [7.561, 8.19, 18.915], [9.142, 0.5, 20.373], [9.237, 2.769, 22.646], [2.237, 1.296, 24.032], [2.245, 5.356, 20.307], [3.987, 5.251, 24.404], [3.847, 6.638, 20.373], [6.544, 9.873, 18.31], [0.219, 9.383, 20.859], [1.621, 8.976, 13.08], [9.463, 0.095, 10.934], [3.504, 2.74, 13.852], [8.042, 6.849, 17.412], [1.758, 8.966, 15.028], [0.355, 5.558, 16.41], [8.036, 2.963, 14.391], [2.109, 6.339, 16.517], [3.715, 2.183, 16.987], [1.418, 8.206, 16.738], [4.835, 10.13, 13.612], [8.369, 5.523, 15.025], [4.244, 3.281, 15.521], [3.912, 7.276, 17.028], [9.111, 2.197, 19.172], [3.72, 7.903, 18.745], [0.226, 1.872, 17.174], [9.781, 4.828, 18.693], [7.289, 4.456, 14.29], [5.638, 1.197, 13.304], [5.546, 4.275, 18.894], [9.589, 10.139, 18.429], [8.369, 0.79, 16.344], [8.98, 5.347, 16.954], [7.764, 8.032, 11.108], [9.932, 0.437, 16.9], [5.944, 10.046, 15.33], [3.368, 9.956, 15.039]]}, "run_times": ["melt and quench of 2 cells with the learned potential PET-MAD, 64 runs (172 atoms): 2,149 to 5,078 s each on 4 vCPUs (AMD EPYC, Intel Xeon).", "r²SCAN relaxation, 128 runs (172 atoms): 144 to 738 s each on 16 vCPUs (AMD EPYC, Intel Xeon).", "HSE06 single point, 4 runs (172 atoms): 580 to 1,245 s each on 16 vCPUs (AMD EPYC, Intel Xeon)."]}